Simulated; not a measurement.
{"series": "Core levels after adsorption of C2H4 on the close-packed faces of bare metals", "what_changes": "the metal", "about": "These values are gathered from the members' own records, and the series may have further members that aren't given here. A pair of members is compared in the methods that have both. The methods disagree on it if two put it in opposite orders, each by more than any stated margin, and it's otherwise too close to tell if one is within that margin. Signs are counted likewise. A percentage is null where the mean size is within the margin. Agreement between methods doesn't show that they're right.", "quantities": [{"quantity": "C 1s binding energy from the Fermi level, in eV", "methods_and_checks": ["Plane-wave PAW DFT in VASP 6.6.1, as the difference of total energies with and without a core hole, corrected on a surface for the hole's periodic images. Each functional takes the same structure, which r²SCAN+rVV10 in our DFT code relaxed, mostly from a learned potential's proposal. Each element's binding energies are tied to one measured line, so the functionals' agreement on their size shows little, and it's their changes between members that test them. The runs have a frozen core, and on our test molecules r²SCAN's 2p shifts of Al, Si, P and S were on average 6 to 7% larger than all-electron PySCF's, by up to 0.6 eV, and some metals' were off by as large a share or more. A small shift whose initial- and final-state parts nearly cancel can be off by a larger one. A member with unlike atoms of an element gives the sort that its note names. Unless the quantity names an element, that atom can be of another element from one member to the next, as the one that binds comes first. Outside metals each face has its own zero, its vacuum level, so a change of binding energy between faces includes that of their potentials, and spectra wouldn't show it as it stands. Members can differ in their site and coverage, and their own records have the known errors."], "members": [{"member": "bare Al(111)", "note": "1s of C in C2H4, bonded to 2 H and C, and to Al of the surface; its sort is unchecked against measurements", "r²SCAN": 283.01, "RPBE": 283.11, "PBEsol": 283.24}, {"member": "bare Co(0001)", "note": "1s of C in C2H4, bonded to 2 H and C, and to 2 Co of the surface", "r²SCAN": 284.03, "RPBE": 284.16, "PBEsol": 284.24}, {"member": "bare Cu(111)", "note": "1s of C in C2H4, bonded to 2 H and C, and to Cu of the surface", "r²SCAN": 284.0, "RPBE": 283.99, "PBEsol": 284.04}, {"member": "bare Mo(110)", "note": "1s of C in C2H4, bonded to 2 H and C, and to 3 Mo of the surface", "r²SCAN": 284.31, "RPBE": 284.38, "PBEsol": 284.47}, {"member": "bare Ru(0001)", "note": "1s of C in C2H4, bonded to 2 H and C, and to 2 Ru of the surface", "r²SCAN": 284.29, "RPBE": 284.33, "PBEsol": 284.4}, {"member": "bare Rh(111)", "note": "1s of C in C2H4, bonded to 2 H and C, and to Rh of the surface", "r²SCAN": 283.79, "RPBE": 283.8, "PBEsol": 283.81}, {"member": "bare W(110)", "note": "1s of C in C2H4, bonded to 2 H and C, and to 3 W of the surface; its sort is unchecked against measurements", "r²SCAN": 284.54, "RPBE": 284.62, "PBEsol": 284.71}, {"member": "bare Ir(111)", "note": "1s of C in C2H4, bonded to 2 H and C, and to Ir of the surface", "r²SCAN": 282.95, "RPBE": 283.06, "PBEsol": 283.11}, {"member": "bare Pt(111)", "note": "1s of C in C2H4, bonded to 2 H and C, and to Pt of the surface", "r²SCAN": 283.3, "RPBE": 283.38, "PBEsol": 283.4}], "agreement": {"margin": 0.1, "all methods": {"on_each_member's_sign": {"agree": 9, "disagree": 0}, "on_each_pair's_order": {"agree": 33, "disagree": 0, "too_close_to_tell": 3}}, "RPBE against r²SCAN": {"on_each_member's_sign": {"agree": 9, "disagree": 0}, "on_each_pair's_order": {"agree": 33, "disagree": 0, "too_close_to_tell": 3}, "mean_difference": 0.0678, "mean_absolute_difference_as_percent_of_the_mean_size": 0.0, "mean_absolute_difference_in_changes_between_members_as_percent_of_their_mean_size": 7.9}, "PBEsol against r²SCAN": {"on_each_member's_sign": {"agree": 9, "disagree": 0}, "on_each_pair's_order": {"agree": 33, "disagree": 0, "too_close_to_tell": 3}, "mean_difference": 0.133, "mean_absolute_difference_as_percent_of_the_mean_size": 0.0, "mean_absolute_difference_in_changes_between_members_as_percent_of_their_mean_size": 12.3}}}, {"quantity": "shift from free C2H4's C bonded to 2 H and C, in eV", "methods_and_checks": ["Plane-wave PAW DFT in VASP 6.6.1, as the difference of total energies with and without a core hole, corrected on a surface for the hole's periodic images. Each functional takes the same structure, which r²SCAN+rVV10 in our DFT code relaxed, mostly from a learned potential's proposal. Each element's binding energies are tied to one measured line, so the functionals' agreement on their size shows little, and it's their changes between members that test them. The runs have a frozen core, and on our test molecules r²SCAN's 2p shifts of Al, Si, P and S were on average 6 to 7% larger than all-electron PySCF's, by up to 0.6 eV, and some metals' were off by as large a share or more. A small shift whose initial- and final-state parts nearly cancel can be off by a larger one. A member with unlike atoms of an element gives the sort that its note names. Unless the quantity names an element, that atom can be of another element from one member to the next, as the one that binds comes first. Outside metals each face has its own zero, its vacuum level, so a change of binding energy between faces includes that of their potentials, and spectra wouldn't show it as it stands. Members can differ in their site and coverage, and their own records have the known errors."], "members": [{"member": "bare Al(111)", "note": "1s of C in C2H4, bonded to 2 H and C, and to Al of the surface; counted from free C2H4's C bonded to 2 H and C; its sort is unchecked against measurements", "r²SCAN": -3.76, "RPBE": -3.74, "PBEsol": -3.59}, {"member": "bare Co(0001)", "note": "1s of C in C2H4, bonded to 2 H and C, and to 2 Co of the surface; counted from free C2H4's C bonded to 2 H and C", "r²SCAN": -1.78, "RPBE": -1.87, "PBEsol": -1.59}, {"member": "bare Cu(111)", "note": "1s of C in C2H4, bonded to 2 H and C, and to Cu of the surface; counted from free C2H4's C bonded to 2 H and C", "r²SCAN": -1.98, "RPBE": -2.21, "PBEsol": -1.97}, {"member": "bare Mo(110)", "note": "1s of C in C2H4, bonded to 2 H and C, and to 3 Mo of the surface; counted from free C2H4's C bonded to 2 H and C", "r²SCAN": -1.89, "RPBE": -1.98, "PBEsol": -1.71}, {"member": "bare Ru(0001)", "note": "1s of C in C2H4, bonded to 2 H and C, and to 2 Ru of the surface; counted from free C2H4's C bonded to 2 H and C", "r²SCAN": -1.49, "RPBE": -1.61, "PBEsol": -1.35}, {"member": "bare Rh(111)", "note": "1s of C in C2H4, bonded to 2 H and C, and to Rh of the surface; counted from free C2H4's C bonded to 2 H and C", "r²SCAN": -1.91, "RPBE": -2.04, "PBEsol": -1.83}, {"member": "bare W(110)", "note": "1s of C in C2H4, bonded to 2 H and C, and to 3 W of the surface; counted from free C2H4's C bonded to 2 H and C; its sort is unchecked against measurements", "r²SCAN": -1.37, "RPBE": -1.51, "PBEsol": -1.3}, {"member": "bare Ir(111)", "note": "1s of C in C2H4, bonded to 2 H and C, and to Ir of the surface; counted from free C2H4's C bonded to 2 H and C", "r²SCAN": -2.32, "RPBE": -2.4, "PBEsol": -2.18}, {"member": "bare Pt(111)", "note": "1s of C in C2H4, bonded to 2 H and C, and to Pt of the surface; counted from free C2H4's C bonded to 2 H and C", "r²SCAN": -1.75, "RPBE": -1.9, "PBEsol": -1.69}], "agreement": {"margin": 0.1, "all methods": {"on_each_member's_sign": {"agree": 9, "disagree": 0}, "on_each_pair's_order": {"agree": 30, "disagree": 0, "too_close_to_tell": 6}}, "RPBE against r²SCAN": {"on_each_member's_sign": {"agree": 9, "disagree": 0}, "on_each_pair's_order": {"agree": 30, "disagree": 0, "too_close_to_tell": 6}, "mean_difference": -0.112, "mean_absolute_difference_as_percent_of_the_mean_size": 5.8, "mean_absolute_difference_in_changes_between_members_as_percent_of_their_mean_size": 10.7}, "PBEsol against r²SCAN": {"on_each_member's_sign": {"agree": 9, "disagree": 0}, "on_each_pair's_order": {"agree": 30, "disagree": 0, "too_close_to_tell": 6}, "mean_difference": 0.116, "mean_absolute_difference_as_percent_of_the_mean_size": 5.7, "mean_absolute_difference_in_changes_between_members_as_percent_of_their_mean_size": 10.6}}}, {"quantity": "shift from the substrate's own line, of a surface atom that the species has changed, in eV", "methods_and_checks": ["Plane-wave PAW DFT in VASP 6.6.1, as the difference of total energies with and without a core hole, corrected on a surface for the hole's periodic images. Each functional takes the same structure, which r²SCAN+rVV10 in our DFT code relaxed, mostly from a learned potential's proposal. Each element's binding energies are tied to one measured line, so the functionals' agreement on their size shows little, and it's their changes between members that test them. The runs have a frozen core, and on our test molecules r²SCAN's 2p shifts of Al, Si, P and S were on average 6 to 7% larger than all-electron PySCF's, by up to 0.6 eV, and some metals' were off by as large a share or more. A small shift whose initial- and final-state parts nearly cancel can be off by a larger one. A member with unlike atoms of an element gives the sort that its note names. Unless the quantity names an element, that atom can be of another element from one member to the next, as the one that binds comes first. Outside metals each face has its own zero, its vacuum level, so a change of binding energy between faces includes that of their potentials, and spectra wouldn't show it as it stands. Members can differ in their site and coverage, and their own records have the known errors."], "members": [{"member": "bare Al(111)", "note": "2p3/2 of surface Al bonded to 7 Al, and to C of the species; its sort is unchecked against measurements", "r²SCAN": -0.19, "RPBE": -0.13, "PBEsol": -0.11}, {"member": "bare Co(0001)", "note": "2p3/2 of surface Co bonded to 9 Co, and to 2 C of the species; its own record has a doubt", "r²SCAN": 0.07, "RPBE": 0.03, "PBEsol": 0.01}, {"member": "bare Cu(111)", "note": "2p3/2 of surface Cu bonded to 9 Cu, and to 2 C of the species", "r²SCAN": 0.21, "RPBE": 0.2, "PBEsol": 0.2}, {"member": "bare Mo(110)", "note": "3d5/2 of surface Mo bonded to 10 Mo, and to 2 C of the species", "r²SCAN": -0.07, "RPBE": -0.09, "PBEsol": -0.1}, {"member": "bare Ru(0001)", "note": "3d5/2 of surface Ru bonded to 9 Ru, and to 2 C of the species", "r²SCAN": -0.12, "RPBE": -0.12, "PBEsol": -0.11}, {"member": "bare Rh(111)", "note": "3d5/2 of surface Rh bonded to 9 Rh, and to 2 C of the species", "r²SCAN": 0.06, "RPBE": 0.02, "PBEsol": -0.01}, {"member": "bare W(110)", "note": "4f7/2 of surface W bonded to 10 W, and to 2 C of the species; its sort is unchecked against measurements", "r²SCAN": -0.08, "RPBE": -0.08, "PBEsol": -0.08}, {"member": "bare Ir(111)", "note": "4f7/2 of surface Ir bonded to 9 Ir, and to C of the species", "r²SCAN": -0.38, "RPBE": -0.36, "PBEsol": -0.36}, {"member": "bare Pt(111)", "note": "4f7/2 of surface Pt bonded to 9 Pt, and to C of the species", "r²SCAN": 0.35, "RPBE": 0.29, "PBEsol": 0.26}], "agreement": {"margin": 0.1, "all methods": {"on_each_member's_sign": {"agree": 5, "disagree": 0, "too_close_to_tell": 4}, "on_each_pair's_order": {"agree": 23, "disagree": 0, "too_close_to_tell": 13}}, "RPBE against r²SCAN": {"on_each_member's_sign": {"agree": 5, "disagree": 0, "too_close_to_tell": 4}, "on_each_pair's_order": {"agree": 27, "disagree": 0, "too_close_to_tell": 9}, "mean_difference": -0.01, "mean_absolute_difference_as_percent_of_the_mean_size": 16.3, "mean_absolute_difference_in_changes_between_members_as_percent_of_their_mean_size": 16.4}, "PBEsol against r²SCAN": {"on_each_member's_sign": {"agree": 5, "disagree": 0, "too_close_to_tell": 4}, "on_each_pair's_order": {"agree": 23, "disagree": 0, "too_close_to_tell": 13}, "mean_difference": -0.0167, "mean_absolute_difference_as_percent_of_the_mean_size": 24.2, "mean_absolute_difference_in_changes_between_members_as_percent_of_their_mean_size": 24.1}}}]}